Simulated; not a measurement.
{"formula": "HfVO4F", "space_group": "C2/m", "property": "electric field gradients and quadrupole couplings", "method": {"name": "r²SCAN", "program": "dft", "known_error": "In our tests on 74 crystals, 83 quadrupole couplings of various elements lay typically 10% from the measured ones, and within 25% four times in five, though small ones can be far off."}, "notes": ["The gradients are for atoms at rest. Vzz is the tensor's principal value of largest size. A coupling is the size of eQVzz/h, for the isotope's tabulated quadrupole moment Q (Stone, IAEA, INDC(NDS)-0833, 2021). A site's number counts its element's sites in the structure's order.", "Spin–orbit coupling is left out, which can move the gradients at and beside Hf. In our tests it moved some heavy elements' by next to nothing, and Bi's in Bi₂Se₃ by over half.", "The remaining notes are on the crystal's structure and ground state.", "In our tests on thirteen oxides of pentavalent V, the gap in r²SCAN was from 13% narrower than the measured one to 30% wider, and more often wider."], "caution": "Some of these results are doubtful; see the notes after them.", "structure": {"cell": {"a": 8.967, "b": 6.745, "c": 6.49, "beta": 108.62}, "sites": [["Hf", "4i", 0.2147, 0, 0.1036], ["V", "4i", 0.3473, 0, 0.7097], ["O", "4i", 0.2523, 0, 0.4434], ["O", "4i", 0.4573, 0, 0.2341], ["O", "8j", 0.2071, 0.3079, 0.1509], ["F", "4i", 0.0158, 0, 0.8301]], "relaxed_in": "r²SCAN", "starting_structure": "a calculated one from the Alexandria database"}, "values": {"sites": {"Hf": {"Vzz_1e21_V_per_m2": 21.7, "asymmetry": 0.33, "isotope": "177Hf", "quadrupole_coupling_size_MHz": 1767, "highest_NQR_line_MHz": 375}, "V": {"Vzz_1e21_V_per_m2": 5.52, "asymmetry": 0.76, "Vzz_axis": "along b", "isotope": "51V", "quadrupole_coupling_size_MHz": 6.94, "highest_NQR_line_MHz": 1.4}, "O1": {"Vzz_1e21_V_per_m2": 3.2, "asymmetry": 0.92, "isotope": "17O", "quadrupole_coupling_size_MHz": 1.98, "highest_NQR_line_MHz": 0.531}, "O2": {"Vzz_1e21_V_per_m2": -3.2, "asymmetry": 0.95, "isotope": "17O", "quadrupole_coupling_size_MHz": 1.98, "highest_NQR_line_MHz": 0.528}, "O3": {"Vzz_1e21_V_per_m2": -4.12, "asymmetry": 0.28, "isotope": "17O", "quadrupole_coupling_size_MHz": 2.55, "highest_NQR_line_MHz": 0.753}, "F": {"Vzz_1e21_V_per_m2": 6.46, "asymmetry": 0.11}}}, "ground_state": {"method": "r²SCAN", "program": "dft", "energy_above_hull_meV_per_atom": 10, "magnetic_order": "none"}, "notes_on_the_results": {"notes": ["By Löwdin's projections, V's d orbitals hold 3.22 electrons, and dxy + dx²−y² − (dxz + dyz)/2 − dz² is +0.13, with z along the axis of Vzz. These counts move charge from anions to cations, so they compare only between sites with like neighbours, and to about 0.03 electron. A positive imbalance makes Vzz more positive, but uneven p orbitals, which aren't counted, often outweigh it.", "Where the asymmetry is near 1, Vzz's sign and axis say little."]}, "run_times": {"this_property": ["r²SCAN single point with electric field gradients (14 atoms, 243 k-points): 11 s on 16 vCPUs (AMD EPYC).", "r²SCAN single point (14 atoms, 243 k-points): 10 s on 16 vCPUs (AMD EPYC).", "Together these used 5.6 vCPU-minutes."]}}